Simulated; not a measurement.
{"formula": "La4PtSe2S", "space_group": "P2/m", "property": "orbital make-up of the electronic states", "method": {"name": "r²SCAN+rVV10, with Löwdin's projections of the states", "program": "our DFT code", "known_error": "In our tests on 61 crystals, our DFT code and VASP agreed within 0.05 eV on a centre and 1 point on a share nine times in ten, but another choice of orbitals often changes a share by 10 to 60% of itself, and typically moves a centre by 0.1 eV, or by 0.3 for an early metal's d and 0.7 for a metal's p."}, "notes": ["Our DFT code projects the states on free atoms' orbitals, made orthogonal by Löwdin's method, and our own script averages over energy, so counts and shares are approximate.", "A shell's centre is the mean energy of the middle 80% of its filled states, over all its element's atoms, and its marks are the means around their 10% and 90% points. Its count includes its share of the bonds, so a formally empty shell has one too.", "Energies are from the Fermi level, and states are counted down to −12 eV, or −17 for La 5d, Se 4p and S 3p. A shell may have gaps between its marks, so its centre is a mean and needn't be a level. Weight in a distant band can pull a mark far out, and the centre too.", "Densities of states are of both spins, and are converged to about 5%, except beside narrow peaks and in dips. Those at the Fermi level are averaged over about 0.1 eV, so beside a steep edge they take in its tail.", "The rest of the states lies in shells that aren't named, such as most elements' outer s, or in no orbital, as between the atoms. Most metals' empty p shells aren't projected on, so their neighbours' counts and shares take in part of that weight.", "The d shell of La is wide enough to take in part of the neighbours' states, so its weight in the filled states and at the Fermi level can be too high.", "The f shell of La is empty in the free atom, so its count is mixed in from other states, and its weight in the filled states and at the Fermi level depends much on the projection.", "These states are calculated without spin–orbit coupling, which would split Pt 5d and Se 4p."], "structure": {"cell": {"a": 7.452, "b": 4.182, "c": 7.525, "beta": 109.99}, "sites": [["La", "2m", 0.2594, 0, 0.757], ["La", "2n", 0.2371, 0.5, 0.2313], ["Pt", "1a", 0, 0, 0], ["Se", "1f", 0, 0.5, 0.5], ["Se", "1g", 0.5, 0, 0.5], ["S", "1e", 0.5, 0.5, 0]], "relaxed_in": "r²SCAN+rVV10", "starting_structure": "a calculated one from the Alexandria database"}, "values": {"filled_shells": {"La 5d": {"electrons_per_atom": 2.1, "centre_eV": -2.9, "lower_mark_eV": null, "upper_mark_eV": -0.2}, "La 4f": {"electrons_per_atom": 0.2, "centre_eV": -2.76, "lower_mark_eV": -4.4, "upper_mark_eV": -0.2}, "Pt 5d": {"electrons_per_atom": 8.9, "centre_eV": -3.64, "lower_mark_eV": -4.3, "upper_mark_eV": -3.2}, "Se 4p": {"electrons_per_atom": 4.5, "centre_eV": -4.08, "lower_mark_eV": -5.0, "upper_mark_eV": -3.2}, "S 3p": {"electrons_per_atom": 4.5, "centre_eV": -4.41, "lower_mark_eV": -5.1, "upper_mark_eV": -3.5}}, "states_at_the_fermi_level_per_eV_per_atom": 0.58, "mean_states_per_eV_per_atom_in_ranges_from_the_fermi_level": {"−1.5 to 0 eV": 0.33, "−0.3 to 0 eV": 0.64, "0 to 0.3 eV": 0.71, "0 to 1.5 eV": 0.81}, "shares_at_the_fermi_level_percent": {"La 5d": 73, "La 4f": 8, "Se 4p": 3, "Pt 5d": 2, "S 3p": 1, "the rest": 12}, "states_at_the_fermi_level_per_eV_per_atom_of_its_element": {"La 5d": 0.85, "La 4f": 0.098, "Pt 5d": 0.092, "Se 4p": 0.077, "S 3p": 0.04}}, "ground_state": {"method": "r²SCAN+rVV10", "program": "our DFT code", "energy_above_hull_meV_per_atom": 33, "magnetic_order": "none"}, "notes_on_the_results": {"notes": ["Part of La 5d lies far down, among the s bands, which pull its lower mark down to −7.5 eV, so that isn't given as a value.", "Within 1.5 eV of the Fermi level the density of states, per eV and atom and averaged over about 0.1 eV, is highest (1.80) at the upper end of that range. Unaveraged, it is under 0.002, as in a gap or a very light band, from about −2.72 to −0.92 eV."]}, "run_times": {"this_property": ["Our DFT code, r²SCAN+rVV10 single point with density of states (8 atoms, 225 k-points, 1,600-point k-mesh for the density of states): 41 s on 16 vCPUs (AMD EPYC)."]}}